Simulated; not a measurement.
{"formula": "Fe2O3", "space_group": "R-3c", "property": "relaxed structure and ground state", "method": {"name": "PBE+U (U = 3.5 eV on Fe)", "program": "dft", "in_general": "The crystal is relaxed with density functional theory in a plane-wave PAW code, using PBE+U, with spin. That is PBE, a GGA functional, with Dudarev's U of 2.4 eV on V, 2.8 eV on Cr, 3.9 eV on Mn, 3.5 eV on Fe, 3.32 eV on Co, 6.2 eV on Ni, 4.38 eV on Mo and 6.2 eV on W. DFT starts from a learned potential's guess (PET-MAD or PET-OMat) where that lies near the starting structure, and from the starting structure too where the guess goes far. A few collinear magnetic orders are tried wherever a moment survives, and the relaxation keeps the starting symmetry unless such an order, or an order of the orbitals, lowers it. All this is at 0 K, for perfectly ordered crystals, without zero-point energy, spin–orbit coupling or long-range dispersion forces. Each U acts on the metal's d orbitals, made orthogonal to its neighbours' orbitals. The values are those that Wang et al. use (2021, Sci. Rep. 11, 15496), but we refitted V's, Cr's and Fe's to measured enthalpies, since theirs act on other orbitals and are too strong on these. With a U the d electrons can settle in several states. So where a magnetic ion's electrons have a choice of orbitals, or a magnet has little or no gap, the DFT code searches for the lowest state within the cell. Where its orbitals have less symmetry than the crystal, the atoms are free to follow.", "caveats": ["The reference energies of O₂, F₂, Cl₂ and each metal with a U, and most values of U, were fitted to measured formation enthalpies, which may have included this crystal's."]}, "values": {"volume_Å3_per_atom": 10.45, "density_g_per_cm3": 5.07, "formation_energy_eV_per_atom": -1.654, "band_gap_eV": 1.88, "least_direct_gap_eV": 1.91, "magnetic_order": "antiferromagnetic", "net_spin_moment_μB_per_formula_unit": 0.0, "largest_atomic_spin_moment_μB": 3.78}, "structure": {"cell": {"a": 5.096, "c": 13.94}, "sites": [["Fe", "12c", 0, 0, 0.1444], ["O", "18e", 0.306, 0, 0.25]], "relaxed_in": "PBE+U (U = 3.5 eV on Fe)", "starting_structure": "a measured one from the Crystallography Open Database", "before_relaxation": {"space_group": "R-3c", "cell": {"a": 5.036, "c": 13.747}, "sites": [["Fe", "12c", 0, 0, 0.1448], ["O", "18e", 0.3061, 0, 0.25]]}}, "measured": ["Measured at an unlisted temperature: a = 5.036 Å and c = 13.747 Å (Maslen et al., Acta Crystallographica B, 1994; COD 2101167). The relaxed volume is 3.8% larger. In the measured cell, the relaxed fractional coordinates put every atom within 0.01 Å of its measured place."], "notes_on_the_results": {"notes": ["Relaxed Fe₂O₃: space group R-3c, 10 atoms in the primitive cell, 10.45 Å³ per atom, 5.07 g/cm³", "Neighbours: Fe has 6 O (3 at 1.97 and 3 at 2.14 Å) [FeO₆ octahedron, angles 78 to 103°]. O has 4 Fe (2 at 1.97 and 2 at 2.14 Å). The shortest Fe–Fe distance is 2.94 Å.", "Formation energy: −1.654 eV per atom, from Fe's fitted energy and O₂'s fitted energy.", "Magnetism: antiferromagnetic, with no net moment. Spins are opposed in all of the Fe–Fe pairs at 2.94 Å and in none at 3.01 Å. The moments within atomic spheres, whose radii are about 0.4 of each atom's shortest bond and so grow with it, are Fe ±3.78 μB.", "This is the lowest state found from 12 collinear starts. On the structure relaxed from parallel spins, rougher runs with fewer k-points give the states these energies in meV per Fe, by the share of Fe–Fe pairs that are opposed: this order (all at 2.93 Å, none at 3.04 Å and all at 3.78 Å), −297; none at 2.93 Å, 2/3 at 3.04 Å and 2/3 at 3.78 Å, −210; none at 2.93 Å, all at 3.04 Å and all at 3.78 Å, −197; all at 2.93 Å, 1/3 at 3.04 Å and 2/3 at 3.78 Å, −175; parallel, 0. With each relaxed and with the full k-points, this state lies 313 meV per Fe below parallel spins. The list leaves out further states, from −164 up.", "Occupations of the d shells' natural orbitals, out of 1 for each spin, with U = 3.5 eV on Fe: Fe, majority 1.00 × 3, 0.99 × 2 and minority 0.28 × 2, 0.12 × 2, 0.11.", "Band gap (PBE+U): 1.88 eV, indirect, from a point near k = (0.16, 0.4, 0.1) to a point near k = (0.06, 0.46, 0.56). At their nearest, the two edges' k-points lie 0.25 Å⁻¹ apart. The least direct gap is 1.91 eV, at a point near k = (0.16, 0.4, 0.1). Here k is in the reciprocal axes of the conventional cell."]}, "run_times": {"this_calculation": ["PBE+U single point, 18 runs: from 4 s (10 atoms, 5×5×5 k-mesh, light settings) to 20 s (10 atoms, 8×8×8 k-mesh, spin-polarised) on 4 vCPUs (Intel Xeon), summing to 3.0 min.", "PBE+U relaxation, 2 runs (10 atoms, spin-polarised, 6 steps): 7 s (108 k-points) and 20 s (6×6×6 k-mesh) on 4 vCPUs (Intel Xeon).", "PBE+U single point with band energies, 2 runs (10 atoms, 432 k-points, spin-polarised): 7 s (bands at 104 k-points) and 8 s (bands at 94 k-points) on 16 vCPUs (Intel Xeon).", "PBE+U single point with band energies (10 atoms, 432 k-points, bands at 75 k-points, spin-polarised): 15 s on 4 vCPUs (Intel Xeon).", "Together these used 19 vCPU-minutes."]}}